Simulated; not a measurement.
{"formula": "Rb3AcBi2O6", "space_group": "P-3m1", "property": "refractive index and optical absorption", "method": {"name": "r²SCAN by independent particles, moved to HSE06's gap, without excitons, local fields, phonons or spin–orbit coupling", "program": "dft", "known_error": "In our tests on 54 crystals with direct gaps over 1.2 eV, it missed the refractive index measured below the gap by 3% on average, while Abbe numbers were about a quarter too high, and absorption near the edge was often only half the measured."}, "notes": ["If p, d or f levels of Bi form a band edge, spin–orbit coupling mixes them, which can brighten a weak or forbidden transition, though not one that parity forbids.", "Coordinates of k are in the reciprocal axes of the conventional cell."], "caution": "Some of these results are doubtful; see the notes after them.", "values": {"refractive_index_at_long_wavelengths": 1.88, "electronic_permittivity": 3.55, "refractive_index_at_589_nm": 1.94, "refractive_index_at_589_nm_by_polarisation": {"across c": 1.96, "along c": 1.9}, "birefringence_at_long_wavelengths": 0.049, "birefringence_at_589_nm": 0.062, "abbe_number": 21, "onset_of_direct_absorption_at_1_per_μm_eV": 4.27, "onset_above_band_gap_eV": 0.26, "onset_of_direct_absorption_at_10_per_μm_eV": 4.32, "direct_absorption_at_589_nm_per_μm": 0, "efficiency_of_an_ideal_solar_cell_0.5_μm_thick_by_direct_absorption_percent": 0.0}, "structure": {"cell": {"a": 6.485, "c": 7.543}, "sites": [["Rb", "1a", 0, 0, 0], ["Rb", "2d", "1/3", "2/3", 0.3646], ["Bi", "2d", "1/3", "2/3", 0.8345], ["Ac", "1b", 0, 0, 0.5], ["O", "6i", 0.176, 0.824, 0.6978]], "relaxed_in": "r²SCAN", "starting_structure": "a calculated one from the Alexandria database"}, "ground_state": {"method": "r²SCAN", "program": "dft", "energy_above_hull_meV_per_atom": 0, "magnetic_order": "none"}, "notes_on_the_results": {"notes": ["Every transition is moved up by 0.72 eV, which makes the least direct gap 4.27 eV, as in HSE06. The band gap in HSE06 is 4.01 eV, and without phonons nothing is absorbed between the two.", "The transition across r²SCAN's least direct gap, at a point near k = (0.37, 0.26, 0), is weak: its Kane energy 2|p|²/m is 0.70 eV, as a mean over polarisations (1.0 across c and 0.01 along c). The first transition at that point whose mean Kane energy is 1 eV or more lies 0.85 eV higher. But absorption is strong just above that gap, so the transition across the least direct gap doesn't describe the edge.", "The polarisations' onsets lie close together: their spread, from where one reaches 1 per μm to where all do, is 0.04 eV.", "Up to 11 eV, the mean ε₂, smoothed by 0.1 eV, has peaks of 2.9 at 4.7 eV, 5.0 at 6.7 eV, 3.0 at 8.8 eV and 2.7 at 9.9 eV.", "Spin–orbit coupling, which is left out, narrows the least direct gap by 0.13 eV, and may move the onsets by as much.", "The onsets share the error of HSE06's gap. In our tests on crystals other than halides to which it gave 4 to 6 eV, HSE06 missed 14 measured band gaps by 0.4 eV on average, nearly always too narrow, and 28 edges of absorption by as much, either way.", "The remaining notes are on the crystal's structure and ground state.", "Without spin–orbit coupling, a wide gap in r²SCAN of an oxide of Bi is typically within about 10% of the measured edge of absorption."]}, "run_times": {"this_property": ["HSE06 single point with band energies (12 atoms, 18 k-points, bands at 5 k-points): 12 s on 16 vCPUs (AMD EPYC).", "r²SCAN single point with independent-particle optics, 2 runs (12 atoms, 72 k-points): 27 s (1 k-point for the optics, 39 empty bands) and 5.7 min (64 empty bands, k·p interpolation between the k-points) on 4 vCPUs (Intel Xeon).", "Together these used 28 vCPU-minutes."]}}